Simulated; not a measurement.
{"title": "an adsorbed RuF₄ taking F from the terrace, and leaving as RuF₅, on RuAl(110) with 9 F on the cell's terrace", "sort": "a metal adatom's uptake of a ligand, and its desorption", "process": "chemical etching, by neutral molecules or atoms in a vacuum, with no ions, light or solvent", "equation": "*RuF₄ + *F → RuF₅(g)", "notation": "A star marks an atom or group that is bound to the metal, and (g) one molecule in the gas. The adatom is written with every ligand that touches it, whether or not that also touches the terrace.", "surface": "RuAl(110), with one Ru adatom as *RuF₄, and 9 further F on the terrace in each cell (9.0 per nm²). A learned potential relaxed 240 arrangements, and DFT 3 of the lowest that have just those ligands on the adatom, a further F near it and a whole terrace. The lowest that kept those ligands and the terrace in DFT is used, and another form may be lower.", "series": [{"series": "A metal's adatom takes a ligand from the terrace and desorbs (the element that it takes: F; the atoms of that element that it already has: 4; its other ligands, which are O atoms: 0; the atoms of that element on the cell's terrace: 9)", "what_changes": "the metal and its face", "here": "Ru on RuAl(110)"}, {"series": "A metal's adatom takes a ligand from the terrace and desorbs (the metal and its face: Ru on RuAl(110); the element that it takes: F; its other ligands, which are O atoms: 0; the atoms of that element on the cell's terrace: 9)", "what_changes": "the atoms of that element that it already has", "here": 4}, {"series": "A metal's adatom takes a ligand from the terrace and desorbs (the metal and its face: Ru on RuAl(110); the element that it takes: F; the atoms of that element that it already has: 4; its other ligands, which are O atoms: 0)", "what_changes": "the atoms of that element on the cell's terrace", "here": 9}], "method": {"slab": "The slab was cut from the bulk crystal, with 4 atomic layers. The lowest 2 are held at the bulk's places. For this record DFT relaxed all but the 32 held atoms of the slab's 78 (Al₃₂Ru₃₃F₁₃), in a periodic cell of 11.91 by 10.31 Å at 125° (1.00 nm²) that is 22.5 Å high.", "dft": "Plane-wave PAW DFT, with a cutoff of 570 eV (around which the plane waves fade out), a 3×3 mesh of k-points centred on Γ, Gaussian smearing of 0.2 eV and a dipole correction. Each gas is one molecule in a box, at the same cutoff. Structures were converged on r²SCAN+rVV10's own forces, to 0.03 eV/Å unless a doubt says otherwise, by our optimiser, in which a learned potential only chooses the next point. Each energy is then a single point with a search for lower electronic states, magnetic ones included. The values in rev-vdW-DF2 and RPBE are such single points on r²SCAN+rVV10's structures, and not those methods' own minima or saddles. RPBE has no dispersion term, so can put a state that dispersion binds, as it does a large adsorbed molecule, far too high.", "search": "Paths were searched with the potential PET-MAD (PET-MAD-S 1.6, learned from r²SCAN without spin), with D3(BJ) added. From 8 choices of reacting atoms it relaxed 489 poses with the bonds half made, tried to climb from 19 of them to saddles, and drove the bonds from 40 other starts, and found 42 paths, repeats included. The choices were of these sorts: with F pulled along the terrace; with F pulled off the terrace. 4 of the lowest paths were then tried in DFT. The record gives the lowest, preferring those without side reactions. Each saddle has a negative curvature in DFT, and was followed down on both sides. A lower path, or another reaction altogether, may exist. Beside those counts, a second search from 40 new starts, with another learned potential, offered DFT two further paths. The path that is given came from it.", "zero_point_terms": "They are harmonic, from the vibrations of 8 atoms at and around the reacting bonds, with all the others held.", "warnings": "The optimiser's points go through the program's interface for dynamics, which can warn of a trajectory's energy whenever the search jumps to an unrelated structure. A real change of electronic state at a given structure shows against its single point, and is then listed as a doubt."}, "known_errors": ["This sort of step hasn't been checked against measurements. In a related check of 14 measured bonds of H, O, Cl and I atoms to metals, r²SCAN+rVV10 overbound by a mean 12% (28% in the four with a halogen), where RPBE erred by 5%.", "In 25 such steps whose site and path were searched again, from other seeds and harder, the barrier moved by a mean 0.09 eV (16%). It fell by 0.1 to 0.2 eV in four, and rose by 0.1 to 0.5 eV in six. ", "Energies are electronic ones, extrapolated to no smearing, with no zero-point, thermal or entropy terms and no spin–orbit coupling. They hold for this slab and coverage, and the slab's size wasn't varied for this case.", "The adatom stands for one that a step edge, an ion or earlier etching has supplied, and the cost of making it isn't included. Real metals often etch through a thicker reacted layer, or as dimers and trimers, which weren't calculated."], "doubts": ["The leaving molecule has an open shell, for which semilocal DFT without spin–orbit coupling is less sure. That bears only on the energies to the gas.", "Some of these results are doubtful; see the notes after them."], "reacting_bonds": {"mechanism_searched": "The adatom binds one more F, which may also stay bound to the terrace. The path ends at the adsorbed RuF₅, if that has a minimum, and the desorption is then given only as an energy.", "bonds_to_form": ["Ru65–F70"], "bonds_free_to_break_or_stay": ["Al60–F70", "Ru54–F70"]}, "outcome": "One saddle was found on the path. The step's largest rise is from the path's start to the products apart. The terrace also rebuilds, with Al59 and Al61 moving by over 1.1 Å, and the path's values include that. At the path's end the new ligand is on 1 terrace atom.", "values": [{"quantity": "barrier, on a path with further reactions"}, {"quantity": "reverse barrier, with further reactions"}, {"quantity": "largest rise", "definition": "Each method's own largest rise from one state to a later one, between the reactants and the products, among the states that it calculated. In r²SCAN+rVV10 it's from the path's start to the products apart.", "eV": {"r²SCAN+rVV10": 6.81, "rev-vdW-DF2": 6.15, "RPBE": 4.07}, "agreement": "The slab's 2 methods with dispersion span 0.66 eV, or 10% of r²SCAN+rVV10's value.", "zero_point_term_to_add_eV": {"r²SCAN+rVV10": -0.03}}, {"quantity": "reaction energy"}, {"quantity": "reaction energy before anything leaves, with further reactions"}, {"quantity": "desorption energy of what leaves, with further reactions"}, {"quantity": "reaction energy to the lowest adsorbed product found"}, {"quantity": "desorption energy from the lowest adsorbed product found", "definition": "The energy of the products apart less that of this adsorbed product. No barrier to it was searched for.", "eV": {"rev-vdW-DF2": 4.44, "RPBE": 2.11}}], "notes": ["In the surface after the step the other adsorbed F atoms are in the lowest arrangement that was relaxed for this record, so the energies to the gas include their rearranging.", "rev-vdW-DF2's values are less sure, since the program warned of the path's start (unconfirmed state).", "In rev-vdW-DF2 the atoms' moments differ much from r²SCAN+rVV10's in the surface before the step, the path's start, the saddle, the path's end and the surface after the step.", "RPBE's values are less sure, since the program warned of the path's start and the saddle (unconfirmed state).", "In RPBE the atoms' moments differ much from r²SCAN+rVV10's in the surface before the step, the path's start, the saddle, the path's end and the surface after the step."], "states": {"about": "All of these are r²SCAN+rVV10's, unless a key names another method. An atom's number is its place in the cell, and a bonded neighbour is any atom within about 1.3 times the sum of the covalent radii, which at a saddle can be a mere contact. Energies count from the surface before the step, with any arriving gas far away. An imaginary wavenumber is from DFT's curvature along a direction that the optimiser's model gave, so its size is a lower limit. Atoms' moments are Hirshfeld's. Where a molecule has no bound empty level, its LUMO is a state of its box. A d band's centre is taken from 10 eV below the Fermi level to 5 eV above. The dipole is the whole cell's, and is positive where its positive end is on top.", "in_order": [{"state": "the surface before the step", "is": "a minimum", "energy_eV": 0.0, "lengths_Å": {"Ru65–F70": 3.71, "Al60–F70": 1.75, "Ru54–F70": 2.19}, "bonded_neighbours_Å": {"Ru54": "F70 2.19, F76 2.25, Al44 2.53, Al60 2.54, Al62 2.59, Al46 2.63, Al57 2.65, Al59 2.75, Ru52 2.73, Ru39 2.84, Ru38 2.94", "Al60": "F70 1.75, F77 2.04, Ru53 2.46, Ru54 2.54, Ru55 2.55, Ru37 2.58, Ru39 2.64, Ru52 2.65, Al58 2.94, Al62 3.03, Al45 3.05", "Ru65": "F66 1.99, F67 1.99, F69 2.05, F68 2.05, Ru55 2.46, Ru49 2.46, Al63 2.84, Al62 2.86", "F70": "Al60 1.75, Ru54 2.19"}, "bader_charges_e": {"Ru54": -0.93, "Al60": 2.28, "Ru65": 1.07, "F70": -0.8}, "moments_muB": {"cell": -1.64, "Ru54": -0.6, "Al60": 0.0, "Ru65": -0.18, "F70": -0.01}, "work_function_eV": 5.69, "d_band_centres_from_the_fermi_level_eV": {"Ru54": -1.44, "Ru65": -1.64}, "cell's_moment_by_method_muB": {"r²SCAN+rVV10": 1.6, "rev-vdW-DF2": 0.0, "RPBE": 0.0}, "dipole_e_Å": -0.48}, {"state": "the path's start", "is": "a minimum", "energy_eV": -1.55, "lengths_Å": {"Ru65–F70": 2.98, "Al60–F70": 1.71, "Ru54–F70": 3.81}, "bonded_neighbours_Å": {"Ru54": "F76 2.31, Al46 2.46, Al57 2.56, Al62 2.57, Al60 2.62, Al44 2.67, Al59 2.96, Ru38 2.61, Ru56 2.86, Ru39 3.06", "Al60": "F70 1.71, Ru52 2.43, Ru39 2.46, Ru37 2.62, Ru54 2.62, Ru55 2.71, Al44 2.78, Al62 3.02", "Ru65": "F68 2.02, F69 2.07, F66 2.12, F67 2.37, Ru55 2.30, Ru49 2.51, Al63 2.64, Al62 3.03, Al61 3.13", "F70": "Al60 1.71"}, "bader_charges_e": {"Ru54": -1.44, "Al60": 2.14, "Ru65": 0.82, "F70": -0.85}, "moments_muB": {"cell": -0.62, "Ru54": -0.28, "Al60": 0.0, "Ru65": 0.7, "F70": 0.0}, "work_function_eV": 5.97, "dipole_e_Å": -0.62, "other_bonds_since_the_reactants": "Ru52–F77, Ru53–Ru56, Al61–Ru65, Al61–F67 and Al62–F71 formed, and Ru33–Ru56, Ru34–Al61, Ru38–Al59, Ru40–Al59, Ru40–Al61, Al45–Al61, Al46–Al59, Ru50–Al61 and 12 more parted"}, {"state": "the saddle", "is": "a saddle", "energy_eV": -0.97, "lengths_Å": {"Ru65–F70": 2.4, "Al60–F70": 1.73, "Ru54–F70": 3.81}, "angles_deg": {"Al60–F70–Ru65": 112, "Ru54–F70–Ru65": 96}, "imaginary_wavenumber_per_cm": 91, "bonded_neighbours_Å": {"Ru54": "F76 2.26, Al46 2.48, Al57 2.59, Al44 2.59, Al62 2.60, Al59 2.93, Al60 3.10, Ru38 2.55, Ru39 2.94, Ru56 3.01, Ru52 3.10", "Al60": "F70 1.73, F77 2.04, Ru52 2.56, Ru55 2.61, Ru37 2.65, Ru39 2.69, Ru53 2.87, Ru54 3.10, Al58 2.88", "Ru65": "F66 1.98, F69 2.04, F68 2.13, F70 2.40, Ru55 2.33, Ru49 2.56, Al62 2.87, Al63 3.15", "F70": "Al60 1.73, Ru65 2.40"}, "bader_charges_e": {"Ru54": -1.09, "Al60": 2.1, "Ru65": 1.01, "F70": -0.84}, "moments_muB": {"cell": -2.32, "Ru54": -0.52, "Al60": 0.0, "Ru65": 0.04, "F70": 0.0}, "work_function_eV": 5.93, "dipole_e_Å": -0.6, "other_bonds_since_the_reactants": "Ru50–F78, Ru52–F77, Ru53–Ru56, Al61–F67 and Al62–F71 formed, and Ru33–Ru56, Ru34–Al61, Ru38–Al59, Ru40–Al59, Ru40–Al61, Al45–Al61, Al46–Al59, Ru50–Al61 and 12 more parted"}, {"state": "the path's end", "is": "a minimum", "energy_eV": -1.0, "lengths_Å": {"Ru65–F70": 2.19, "Al60–F70": 1.76, "Ru54–F70": 3.81}, "bonded_neighbours_Å": {"Ru54": "F76 2.24, Al46 2.49, Al44 2.58, Al57 2.59, Al62 2.61, Al59 2.91, Al60 3.05, Ru38 2.56, Ru39 2.93, Ru56 3.05, Ru52 3.07", "Al60": "F70 1.76, F77 2.00, Ru52 2.58, Ru55 2.60, Ru37 2.65, Ru39 2.69, Ru53 2.89, Ru54 3.05, Al58 2.87", "Ru65": "F66 1.96, F69 2.03, F68 2.16, F70 2.19, Ru55 2.38, Ru49 2.60, Al62 2.82", "F70": "Al60 1.76, Ru65 2.19"}, "bader_charges_e": {"Ru54": -1.09, "Al60": 2.08, "Ru65": 1.0, "F70": -0.82}, "moments_muB": {"cell": -2.54, "Ru54": -0.5, "Al60": 0.0, "Ru65": 0.0, "F70": 0.0}, "work_function_eV": 5.91, "dipole_e_Å": -0.6, "other_bonds_since_the_reactants": "Ru50–F78, Ru52–F77, Ru53–Ru56, Al61–F67 and Al62–F71 formed, and Ru34–Al61, Ru38–Al59, Ru40–Al59, Ru40–Al61, Al45–Al61, Al46–Al59, Ru50–Al61, Ru51–F78 and 11 more parted"}, {"state": "the surface after the step", "is": "a minimum", "bonded_neighbours_Å": {"Ru54": "F76 2.29, Al62 2.53, Al46 2.56, Al57 2.57, Al60 2.59, Al44 2.65, Al59 2.93, Ru56 2.84, Ru38 2.93, Ru39 3.03", "Al60": "Ru39 2.50, Ru55 2.51, Ru37 2.53, Ru54 2.59, Ru52 2.62, Ru53 3.04, Al62 2.86, Al44 2.88, Al45 2.97"}, "bader_charges_e": {"Ru54": -1.49, "Al60": 1.79}, "moments_muB": {"cell": -1.46, "Ru54": -0.11, "Al60": 0.01}, "work_function_eV": 5.54, "cell's_moment_by_method_muB": {"r²SCAN+rVV10": 1.5, "rev-vdW-DF2": 0.0, "RPBE": 0.4}, "dipole_e_Å": -0.39}, {"state": "the leaving gas", "is": "a molecule of RuF₅", "lengths_Å": {"Ru65–F70": 1.84}, "bonded_neighbours_Å": {"Ru65": "F68 1.80, F70 1.84, F69 1.84, F67 1.84, F66 1.84", "F70": "Ru65 1.84"}, "bader_charges_e": {"Ru65": 2.45, "F70": -0.51}, "moments_muB": {"molecule": 3.0, "Ru65": 2.02, "F66": 0.2, "F67": 0.2, "F69": 0.2}, "homo_lumo_gap_eV": {"r²SCAN+rVV10": 2.1}}]}, "structures": {"about": "Positions in Å of the reacting groups and the atoms that hold them, with the vacuum along +z. The minima and saddles are r²SCAN+rVV10's. The slab is periodic in its plane, so two bonded atoms may be printed a cell apart.", "the path's start": "Ru49 3.01 4.21 12.33; Ru54 0.27 -0.32 12.17; Ru55 -0.39 4.29 12.22; Al60 -1.33 1.75 12.36; Al61 -1.67 5.79 14.29; Al62 1.69 1.79 12.49; Al63 1.45 6.37 12.27; Ru65 1.10 4.37 13.96; F66 3.16 4.09 14.39; F67 -0.67 4.97 15.40; F68 1.23 6.39 14.06; F69 1.09 2.31 14.07; F70 -1.38 2.73 13.76", "the saddle": "Ru49 2.86 4.19 12.39; Ru54 0.15 -0.29 12.13; Ru55 0.06 4.09 11.97; Al60 -1.62 2.20 12.61; Al61 -1.74 5.81 14.20; Al62 1.85 1.62 12.58; Al63 1.47 6.44 12.32; Ru65 0.98 3.89 14.10; F66 2.88 4.24 14.52; F67 -0.87 4.98 15.39; F68 1.03 6.01 13.99; F69 1.20 1.86 14.22; F70 -1.09 2.67 14.18", "the path's end": "Ru49 2.84 4.18 12.41; Ru54 0.12 -0.28 12.13; Ru55 0.08 4.07 11.92; Al60 -1.61 2.20 12.60; Al61 -1.75 5.88 14.23; Al62 1.87 1.60 12.58; Al63 1.47 6.43 12.33; Ru65 0.94 3.76 14.12; F66 2.79 4.26 14.53; F67 -0.97 5.03 15.43; F68 0.91 5.92 13.95; F69 1.22 1.76 14.24; F70 -1.00 2.74 14.17"}, "notes_on_the_results": {"doubts": ["In r²SCAN+rVV10 this slab is slightly lower with weak magnetic moments, which may be an artefact of the functional.", "The single point of the lowest adsorbed product has a force of 0.31 eV/Å, where the run that made its structure had 0.02.", "The program warned of the electronic state or energy of the lowest adsorbed product (changed order, unconfirmed state).", "By the path's end, Ru65–F67 parted too. The equation doesn't show that, and the energies include it.", "The program warned of the electronic state or energy of the path's start (changed order).", "The program warned of the electronic state or energy of the path's end (unconfirmed state)."]}, "run_times": ["search for an adatom's site with the learned potential PET-MAD and D3(BJ), 2 runs (78 atoms): 882 to 958 s each on 16 vCPUs (Intel Xeon).", "r²SCAN+rVV10 relaxation, with the learned potential PET-MAD choosing the steps, 16 runs (72 to 78 atoms): 169 to 2,906 s each on 16 vCPUs (AMD EPYC, AMD EPYC 9755, Intel Xeon, Intel Xeon 6975P-C, Intel Xeon Platinum 8488C).", "r²SCAN+rVV10 single point, with a search for lower electronic states, 19 runs (72 to 78 atoms): 725 to 4,258 s each on 16 vCPUs (AMD EPYC, AMD EPYC 9755, AMD EPYC 9R45, Intel Xeon).", "r²SCAN+rVV10 relaxations of a molecule in the DFT code, from several shapes and spins (6 atoms): 813 s on 8 vCPUs (AMD EPYC).", "starts for a second search with the learned potential PET-MAD and D3(BJ), 2 runs (78 atoms): 520 to 521 s each on 8 vCPUs (AMD EPYC).", "searches for saddles and their ends with a learned potential, and not DFT, 2 runs (78 atoms): 124 to 125 s each on one shared H100.", "single points on a second search's paths with the learned potential PET-MAD and D3(BJ), 2 runs (78 atoms): 81 to 176 s each on 4 vCPUs (AMD EPYC).", "search for the step's paths with the learned potential PET-MAD and D3(BJ), 2 runs (78 atoms): 2,106 to 3,697 s each on 16 vCPUs (AMD EPYC, Intel Xeon).", "r²SCAN+rVV10 search for saddles and their ends in the DFT code, with the learned potential PET-MAD choosing the steps (78 atoms): 19,332 s on 16 vCPUs (Intel Xeon).", "relaxations with the learned potential PET-MAD and D3(BJ) (72 atoms): 667 s on 8 vCPUs (AMD EPYC).", "r²SCAN+rVV10 relaxation of a molecule in the DFT code, with the learned potential PET-MAD choosing the steps, 2 runs (6 atoms): 88 to 470 s each on 8 vCPUs (AMD EPYC, Intel Xeon).", "r²SCAN+rVV10 single point of a molecule in the DFT code, with a search for lower electronic states, 2 runs (6 atoms): 28 to 37 s each on 8 vCPUs (AMD EPYC).", "rev-vdW-DF2 single point of a molecule in the DFT code, with a search for lower electronic states (6 atoms): 60 s on 8 vCPUs (Intel Xeon).", "RPBE single point of a molecule in the DFT code, with a search for lower electronic states (6 atoms): 30 s on 8 vCPUs (Intel Xeon).", "rev-vdW-DF2 single point, with a search for lower electronic states, 2 runs (78 atoms): 209 to 790 s each on 16 vCPUs (AMD EPYC, Intel Xeon 6975P-C).", "RPBE single point, with a search for lower electronic states, 2 runs (78 atoms): 249 to 1,172 s each on 16 vCPUs (Intel Xeon, Intel Xeon Platinum 8488C).", "rev-vdW-DF2 single points on 4 structures in the DFT code, with a search for lower electronic states (78 atoms): 2,474 s on 16 vCPUs (Intel Xeon).", "RPBE single points on 4 structures in the DFT code, with a search for lower electronic states (78 atoms): 1,446 s on 16 vCPUs (AMD EPYC).", "r²SCAN+rVV10 force constants by finite differences in the DFT code, 5 runs (72 to 78 atoms): 1,022 to 3,162 s each on 16 vCPUs (AMD EPYC, Intel Xeon).", "r²SCAN+rVV10 force constants by finite differences in the DFT code (6 atoms): 255 s on 8 vCPUs (AMD EPYC)."]}